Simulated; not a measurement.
{"formula": "Zr6FeAs2", "space_group": "P-62m", "property": "magnetic moments under pressure", "method": {"name": "r²SCAN, from cells of slightly less and more volume with the shape and atoms relaxed, at 0 K", "program": "dft", "known_error": "In our tests of r²SCAN on three strongly magnetic metals, the net moment's fall with pressure was within 12% of the measured one in two of them, but three times too small in YFe₂, and in 29 crystals whose d ln m/d ln V was 1 or more, another meta-GGA found no magnetic order in half, and typically differed by a factor of two in the rest."}, "notes": ["The remaining notes are on the crystal's structure and ground state.", "r²SCAN puts the magnetic metals Cr, Fe and Co too low in energy beside many of their compounds, so one that has been made can seem unstable, most of all where that element is among its competing phases.", "r²SCAN can give a metal moments that are too large, or that the real one lacks, and can choose the wrong order."], "values": {"log_moment_slope_with_log_volume": 2.97, "hydrostatic_bulk_modulus_GPa": 119}, "structure": {"cell": {"a": 7.465, "c": 3.651}, "sites": [["Zr", "3f", 0.4153, 0, 0], ["Zr", "3g", 0.7538, 0, 0.5], ["Fe", "1a", 0, 0, 0], ["As", "2d", "1/3", "2/3", 0.5]], "relaxed_in": "r²SCAN", "starting_structure": "a calculated one from the Alexandria database"}, "ground_state": {"method": "r²SCAN", "program": "dft", "energy_above_hull_meV_per_atom": 49, "magnetic_order": "antiferromagnetic"}, "notes_on_the_results": {"notes": ["With 2% less and more volume (steps of 0.02 in ln V), and the shape and atoms relaxed, in the same magnetic order, the pressure changes by +2.47 and −2.30 GPa, which is a bulk modulus of 119 GPa. Each 1% of volume changes a by 0.25% and c by 0.50%.", "The integral of the spin density's size, which is 0.30 μB per atom, changes by −6.10% when squeezed and by +5.76% when stretched, so d ln m/d ln V is 2.97."]}, "run_times": {"this_property": ["r²SCAN relaxation in a fixed cell, 8 runs (18 atoms, 264 k-points, spin-polarised): from 61 s (2 steps) to 1.8 min (4 steps) on 16 vCPUs (AMD EPYC), summing to 11 min."]}}